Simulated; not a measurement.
{"formula": "Ca2PtGeSi2", "space_group": "Fmmm", "property": "electric field gradients and quadrupole couplings", "method": {"name": "r²SCAN", "program": "dft", "known_error": "These runs use's own PAW data, which differ from the ground state's."}, "notes": ["The gradients are for atoms at rest. Vzz is the tensor's principal value of largest size. A coupling is the size of eQVzz/h, for the isotope's tabulated quadrupole moment Q (Stone, IAEA, INDC(NDS)-0833, 2021). A site's number counts its element's sites in the structure's order.", "Spin–orbit coupling is left out, which can move the gradients at and beside Pt. In our tests it moved some heavy elements' by next to nothing, and Bi's in Bi₂Se₃ by over half.", "We haven't compared a gradient at Pt with measurement, so the known error doesn't cover it."], "caution": "Some of these results are doubtful; see the notes after them.", "values": {"sites": {"Ca1": {"Vzz_1e21_V_per_m2": 1.11, "asymmetry": 0.71, "isotope": "43Ca", "quadrupole_coupling_size_MHz": 1.1, "highest_NQR_line_MHz": 0.223}, "Ca2": {"Vzz_1e21_V_per_m2": 1.05, "asymmetry": 0.05, "isotope": "43Ca", "quadrupole_coupling_size_MHz": 1.04, "highest_NQR_line_MHz": 0.223}, "Pt": {"Vzz_1e21_V_per_m2": 37.6, "asymmetry": 0.1, "Vzz_axis": "along b"}, "Ge": {"Vzz_1e21_V_per_m2": -5.44, "asymmetry": 0.06, "isotope": "73Ge", "quadrupole_coupling_size_MHz": 25.8, "highest_NQR_line_MHz": 4.3}, "Si": {"Vzz_1e21_V_per_m2": -2.5, "asymmetry": 0.05}}}, "structure": {"cell": {"a": 8.228, "b": 8.655, "c": 14.285}, "sites": [["Ca", "8f", 0.25, 0.25, 0.25], ["Ca", "8h", 0, 0.2457, 0], ["Pt", "8i", 0, 0, 0.1638], ["Ge", "8i", 0, 0, 0.3353], ["Si", "16n", 0.2457, 0, 0.082]], "relaxed_in": "r²SCAN", "starting_structure": "a calculated one from the Open Quantum Materials Database"}, "ground_state": {"method": "r²SCAN", "program": "dft", "energy_above_hull_meV_per_atom": 9, "magnetic_order": "none"}, "notes_on_the_results": {"notes": ["By Löwdin's projections in the DFT code, Pt's d orbitals hold 9.08 electrons, and dxy + dx²−y² − (dxz + dyz)/2 − dz² is −0.13, with z along the axis of Vzz. These counts move charge from anions to cations, so they compare only between sites with like neighbours, and to about 0.03 electron. A positive imbalance makes Vzz more positive, but uneven p orbitals, which aren't counted, often outweigh it.", "The gradient at Pt is what is left of large parts that cancel.", "At Ca1, Ca2, Ge and Si, a coarser mesh of k-points may change the gradient by up to a quarter, or by 0.04 × 10²¹ V/m² where it is small."]}, "run_times": {"this_property": ["r²SCAN single point with electric field gradients (12 atoms, 864 k-points): 76 s on 4 vCPUs (Intel Xeon).", "r²SCAN single point with electric field gradients on a coarser k-mesh as a check (12 atoms, 360 k-points): 24 s on 4 vCPUs (Intel Xeon).", "r²SCAN single point (12 atoms, 360 k-points): 12 s on 16 vCPUs (AMD EPYC).", "Together these used 9.9 vCPU-minutes."]}}